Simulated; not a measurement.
{"formula": "FePt2Au", "space_group": "R-3m", "property": "Mössbauer parameters", "of": {"nucleus": "197Au"}, "method": {"name": "r²SCAN", "program": "dft", "known_error": "Those of linear gold(I) were 11 to 38% too small, and those of square-planar gold(III) up to 1.9 mm/s off, most of all where the measured one is near zero. These runs use the DFT code's usual PAW data, as the ground state did."}, "notes": ["The hyperfine field rests on the calculated magnetic order, leaves out its orbital and dipolar parts, which can be as large, and isn't given as a value. It has hardly been tested at this nucleus, and may be several times off.", "Spin–orbit coupling is left out, which can move the gradients at and beside Pt and Au. In our tests it moved some heavy elements' by next to nothing, and Bi's in Bi₂Se₃ by over half.", "The gradients are those of the magnetic state, whose order, uneven filling of the orbitals or slight distortion can give a site a gradient or an asymmetry that the structure's symmetry forbids.", "The remaining notes are on the crystal's structure and ground state.", "r²SCAN puts the magnetic metals Cr, Fe and Co too low in energy beside many of their compounds, so one that has been made can seem unstable, most of all where that element is among its competing phases.", "r²SCAN can give a metal moments that are too large, or that the real one lacks, and can choose the wrong order."], "caution": "The crystal's structure or ground state is in some doubt; see the notes after the results.", "structure": {"cell": {"a": 2.783, "c": 27.306}, "sites": [["Fe", "3a", 0, 0, 0], ["Pt", "6c", 0, 0, 0.2577], ["Au", "3b", 0, 0, 0.5]], "relaxed_in": "r²SCAN", "starting_structure": "a calculated one from the Alexandria database"}, "values": {"sites": {"Au": {"isomer_shift_mm_per_s": null, "quadrupole_splitting_mm_per_s": 0.5, "Vzz_1e21_V_per_m2": 4.71, "asymmetry": 0, "Vzz_axis": "along c", "contact_hyperfine_field_T": null}}}, "ground_state": {"method": "r²SCAN", "program": "dft", "energy_above_hull_meV_per_atom": 79, "magnetic_order": "antiferromagnetic", "kind_of_order_is_decided_in_this_method": false}, "notes_on_the_results": {"notes": ["The parameters are for atoms at rest. Velocities are for the γ ray of 77.3 keV. The splitting has the sign of eQVzz, for the ground level's tabulated quadrupole moment Q of +547 mb (Stone, IAEA, INDC(NDS)-0833, 2021).", "At Au the isomer shift comes out as −0.17 mm/s.", "At Au the calculation gives a contact hyperfine field of zero.", "By Löwdin's projections in the DFT code, Au's d orbitals hold 9.74 electrons, and dxy + dx²−y² − (dxz + dyz)/2 − dz² is −0.01, with z along the axis of Vzz. These counts move charge from anions to cations, so they compare only between sites with like neighbours, and to about 0.03 electron. A positive imbalance makes Vzz more positive, but uneven p orbitals, which aren't counted, often outweigh it.", "The isomer shift is against a source in Pt, from the density at the nucleus by a straight line that is fitted to the measured shifts of 12 sites. It misses those by nearly a fifth of their range, so the shift isn't given as a value.", "The remaining notes are on the crystal's structure and ground state.", "The magnetic order is undecided, since the lowest states are too close to rank with confidence."]}, "run_times": {"this_property": ["r²SCAN single point with electric field gradients (8 atoms, 4,096 k-points, spin-polarised): 41 s on 16 vCPUs (Intel Xeon).", "r²SCAN single point with electric field gradients on a coarser k-mesh as a check (8 atoms, 1,728 k-points, spin-polarised): 61 s on 16 vCPUs (Intel Xeon).", "r²SCAN single point (8 atoms, 1,728 k-points, spin-polarised): 48 s on 16 vCPUs (AMD EPYC).", "Together these used 40 vCPU-minutes."]}}